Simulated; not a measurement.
{"formula": "BiCu2O2(PO4)", "space_group": "Pnma", "property": "effective masses", "method": {"name": "r²SCAN without spin–orbit coupling or phonons, as the bare bands' conductivity masses, averaged over each edge's carriers at 300 K", "program": "The DFT code and BoltzTraP2 26.3.1", "known_error": "We have no test on magnets or on bands as narrow as its electrons' and holes', whose masses depend strongly on the functional, and whose real carriers often hop as small polarons."}, "notes": ["A carrier's mass is the harmonic mean over directions.", "The distance to the next band is the least at one k-point, among the states within 0.1 eV of the edge.", "The masses are averaged over magnetic domains.", "Spin–orbit coupling on its heavy atoms can change the masses markedly.", "The moments are held in their order, which a real crystal may have lost at 300 K. Another order, even of nearly the same energy, can halve or double a heavy mass.", "Values are capped at 50 mₑ. A heavier mass is only rough, and the interpolation's noise can make it far too light.", "The remaining notes are on the crystal's structure and ground state.", "r²SCAN binds monovalent Cu in oxides too weakly against divalent Cu and the metal, by about 0.1 eV for each Cu atom in our test against measurement. So it makes Cu₂O unstable against CuO and Cu, though the real one is stable.", "r²SCAN can choose the wrong magnetic order, or give one to a crystal that really has none."], "caution": "Some of these results are doubtful; see the notes after them.", "structure": {"cell": {"a": 11.847, "b": 5.154, "c": 7.824}, "sites": [["Bi", "4c", 0.11, 0.25, 0.0255], ["Cu", "4c", 0.4131, 0.25, 0.1846], ["Cu", "4c", 0.4319, 0.25, 0.8186], ["P", "4c", 0.1976, 0.25, 0.4609], ["O", "4c", 0.2322, 0.25, 0.2724], ["O", "4c", 0.3007, 0.25, 0.5759], ["O", "8d", 0.0055, 0.5039, 0.8226], ["O", "8d", 0.1242, 0.0022, 0.4932]], "relaxed_in": "r²SCAN", "starting_structure": "a measured one from the Crystallography Open Database"}, "values": {"electron_mass_mₑ": 9.6, "electron_masses_by_direction_mₑ": {"along c": 4.8, "along b": 11, "along a": "over 50"}, "electron_density_of_states_mass_mₑ": 10, "effective_density_of_conduction_states_at_300_K_per_cm3": 7.9e+20, "distance_to_the_next_conduction_band_of_its_spin_eV": 0.0, "hole_mass_mₑ": 6.1, "hole_masses_by_direction_mₑ": {"along c": 4.3, "along b": 5.3, "along a": 15}, "hole_density_of_states_mass_mₑ": 5.1, "effective_density_of_valence_states_at_300_K_per_cm3": 2.9e+20, "distance_to_the_next_valence_band_of_its_spin_eV": 0.0}, "ground_state": {"method": "r²SCAN", "program": "dft", "energy_above_hull_meV_per_atom": 30, "magnetic_order": "antiferromagnetic"}, "notes_on_the_results": {"notes": ["Electrons: 4.80 mₑ along c, 10.9 along b and 79 along a, with a harmonic mean of 9.60. Their density-of-states mass, with all bands and valleys, is 10.0 mₑ. Two bands of one spin meet at the edge.", "The gap of these bands, 1.33 eV, is well under HSE06's, 3.64, but HSE06 can overstate the gaps of such compounds, so either may be the nearer.", "The magnetic cell is twice as large as the crystal's primitive cell. That folds the bands, so the next band can be the same one, brought from another wavevector.", "The remaining notes are on the crystal's structure and ground state.", "In its magnetic order, a distortion shifts atoms by up to 0.02 Å, which is averaged out in the structure that is given.", "Without a U, the gap in r²SCAN of a compound with moments on an open d shell can be several times too narrow."]}, "run_times": {"this_property": ["r²SCAN single point with band energies, 11 runs (80 atoms, 48 k-points, spin-polarised): from 73 s (bands at 1 k-point) to 5.7 min (bands at 108 k-points) on 16 vCPUs (AMD EPYC), summing to 42 min.", "BoltzTraP2, band interpolation and Boltzmann transport (80 atoms, 36 bands, 155 irreducible k-points): 8 s on 4 vCPUs (AMD EPYC).", "Together these used 11 vCPU-hours."]}}